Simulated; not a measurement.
{"formula": "GaTeF", "space_group": "Pm", "property": "point defect", "of": {"defect": "interstitial H"}, "method": {"name": "r²SCAN+rVV10 supercell at one k-point, searched from several starting structures in PBEsol, relaxed in VASP, given its energies by single points in our DFT code, corrected for its size, and set against HSE06's band edges", "program": "VASP 6.6.1 for the supercells' structures, with our DFT code for their energies, our DFT code for the band edges and the permittivity, and pydefect 0.10.1 for the correction", "known_error": "Hydrogen's levels were 0.07 eV from measured ones on average in eight semiconductors; formation energies were 0.5 eV off for Schottky and Frenkel pairs, nearly all in halides, and a like calculation of neutral oxygen vacancies was 0.8 eV off. All those tests but the oxygen vacancies' had VASP's energies for the supercells, and not our DFT code's. The cells weren't relaxed again in our DFT code, which would usually change the energies only slightly."}, "notes": ["Charges from +1 to −1 were calculated, in a supercell of 48 atoms whose images lie 10.5 Å apart. There, at one mean-value k-point, away from Γ, VASP relaxed 13 defect structures with PBEsol, and then, with r²SCAN+rVV10, the best at each charge that the defect held. A relaxation stops, often at its first step in the second functional, once it is predicted to gain under 4 meV more in the first or 8 meV in the second, and that gain is counted. One that runs out of steps may have up to 50 meV left. The size correction (after Kumagai and Oba) uses a static permittivity of 6.1 to 15.0 by axis.", "Only its likeliest places were calculated, so a lower one may have been missed. Only the nearest neighbours are listed, so longer bonds may be left out. HSE06 often makes so wide a gap too narrow, by a few tenths of an eV or, in the widest, by over 2 eV, so levels may lie further from one edge or both than is given, and one just inside the true gap may be missed. The edges' error also passes into the formation energies of charged states, and of those with a shallow or localised carrier.", "The remaining notes are on the crystal's structure and ground state.", "The gap in r²SCAN+rVV10 is typically 20 to 30% too narrow, by our tests.", "With spin–orbit coupling a gap in r²SCAN+rVV10 is usually too narrow, so it needn't be nearer the real one than the gap without."], "caution": "The crystal's structure or ground state is in some doubt; see the notes after the results.", "values": {"host_band_gap_eV": 2.88, "stable_charges": [1, -1], "transition_levels": [{"charges": "+1/-1", "above_valence_band_eV": 2.09, "below_conduction_band_eV": 0.79}], "formation_energy_with_fermi_level_at_valence_band_top_eV": {"+1": -0.32, "-1": 3.86}, "formation_energy_with_fermi_level_in_mid_gap_eV": 1.12, "growth_for_these_energies": {"favours_the_defect": "most", "chemical_potentials_from_elements_at_0_K_eV": {"H": -0.71}, "in_equilibrium_with": ["H₂ gas at 1000 K and 1 bar"]}}, "structure": {"cell": {"a": 5.238, "b": 4.129, "c": 6.545, "beta": 105.33}, "sites": [["Ga", "1a", 0, 0, 0], ["Ga", "1b", 0.1374, 0.5, 0.5249], ["Te", "1a", 0.8468, 0, 0.3501], ["Te", "1b", 0.2873, 0.5, 0.9383], ["F", "1a", 0.6996, 0, 0.7894], ["F", "1b", 0.4294, 0.5, 0.433]], "relaxed_in": "r²SCAN+rVV10", "starting_structure": "a calculated one from the Alexandria database"}, "ground_state": {"method": "r²SCAN+rVV10", "program": "our DFT code", "energy_above_hull_meV_per_atom": 112, "magnetic_order": "none"}, "notes_on_the_results": {"notes": ["Aligned by the mean electrostatic potential, HSE06's valence-band top lies 0.23 eV below r²SCAN+rVV10's, and its conduction-band bottom 0.24 eV above r²SCAN+rVV10's, whose gap is 2.41 eV with the supercell's settings. These values leave out spin–orbit coupling, which narrows the ground state's gap by 0.24 eV. Unless it is said below, a deep level stays put while those edges move, so its depth changes by that edge's shift.", "The formation energies and levels are from single points in our DFT code with r²SCAN+rVV10, at the same k-point, on the structures that VASP relaxed: the perfect cell's and the defect's at charges of +1, 0 and −1, and also as the trapped electron distorts it. The elements' energies are our DFT code's too, as the chemical potentials are. The structures, the spins, the orbitals that decide which states count and the relaxation that follows a capture are VASP's. So are r²SCAN's own gap and band edges above.", "The level (+1/−1) takes more than one electron at once (negative U), and there the charge 0 lies 0.14 eV higher with its electron self-trapped (and its self-interaction taken out).", "At a charge of +1, it has 2 F at 1.09 to 1.21 Å, and one F atom has moved 0.7 Å towards it. At a charge of −1, it has 1 F at 1.04 Å, and one F atom has moved 1.6 Å towards it.", "The following capture's numbers are only for information, and aren't settled, since one of its two states is never stable. At a charge of 0 the defect can capture a hole from the valence-band top, which frees 2.23 eV. The atoms then move, by 8.1 amu^½ Å in mass-weighted distance, and give 1.00 eV to phonons, so the emission peaks at 1.23 eV. Of that relaxation, 0.14 eV is the correction for the cell's size, mostly for the ions' polarisation beyond it. The motion and its forces are only those within the cell. By the forces that set off that motion, the phonons' mean energy is 24 meV, and so the Huang–Rhys factor is 41. That makes the band 0.37 eV wide at half its height in the cold, and 0.55 eV at 300 K. The two states' parabolas cross 0.38 eV up, which is the classical barrier to capture without light. Any error in HSE06's gap passes into these energies. This capture is at the level (+1/0), 2.23 eV above the valence-band top and 0.65 eV below the conduction-band bottom. That isn't among the levels above, since the state at a charge of 0 misses being stable by 0.14 eV where it comes nearest. In that state the electron traps itself. 36% of its orbital is on one Ga, with 31% in all on two Te nearby. The Ga's bond to F, of 1.99 Å, lengthens by 0.21 Å, and its 3 bonds to Te, of 2.60 Å, lengthen by 0.15 Å. The Ga moves 0.48 Å relative to those neighbours.", "In r²SCAN+rVV10 the lowest state at a charge of −1 came from the proton's own structure, and lies 0.02 eV below the best from the other starting structures. From +1 to that state the H stays bonded to F, and one Ga–F bond lengthens from 1.94 to 2.75 Å.", "With the Fermi level at the valence-band top, the formation energy is 1.91 eV at a charge of 0. By these runs that charge is never stable.", "H₂ is taken as no richer than at 1000 K and 1 bar, and all else is at 0 K. Steam and hydrogen's other gaseous compounds are counted only as solids at 0 K, so in a crystal that hydrogen reduces easily the true formation energy is higher. With the Fermi level less than 0.32 eV above the valence-band top its energy is below zero, so it would form until it had pushed the Fermi level back.", "The remaining notes are on the crystal's structure and ground state.", "The crystal's relaxation moved far from the starting structure."]}, "run_times": {"this_property": ["Our DFT code, r²SCAN single point, 2 runs (6 atoms): 7 s (72 k-points) and 14 s (280 k-points) on 4 vCPUs (AMD EPYC).", "Our DFT code, r²SCAN single point with band energies, 5 runs (6 atoms): from 7 s (72 k-points, bands at 10 k-points) to 14 s (150 k-points, bands at 4 k-points) on 4 vCPUs, summing to 47 s.", "Our DFT code, HSE06 single point with band energies (6 atoms, 72 k-points, bands at 3 k-points): 42 s on 16 vCPUs (AMD EPYC).", "Our DFT code, r²SCAN DFPT Γ-point phonons, permittivity and Born charges with their ground state (6 atoms, 120 k-points, further k-points of its own for the field's response): 24 s on 16 vCPUs (AMD EPYC).", "pydefect, finite-size charge corrections, 19 runs: 2 to 4 s each on 4 vCPUs, summing to 45 s.", "Our DFT code, r²SCAN+rVV10 single point, 5 runs (1 k-point): from 17 s (49 atoms, charged cell) to 40 s (49 atoms, spin-polarised) on 4 vCPUs (Intel Xeon), summing to 2.3 min.", "Our DFT code, r²SCAN+rVV10 single point with band energies, 2 runs (6 atoms, 150 k-points): 12 s (bands at 4 k-points) and 12 s (bands at 18 k-points) on 4 vCPUs (Intel Xeon).", "Its runs, timed or not, include those on the perfect crystal, and any on an element, but not those behind its hull of competing phases."]}}